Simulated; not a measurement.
{"formula": "BeAl2SiN4", "space_group": "I-42m", "property": "Seebeck coefficient against doping and temperature", "of": {"carriers": "electrons"}, "method": {"name": "Boltzmann equation at a constant relaxation time, on r²SCAN's bands with spin–orbit coupling", "program": "The DFT code and BoltzTraP2 26.3.1", "known_error": "In our only tests with gaps over 1 eV in r²SCAN, on three oxides and TiCoSb, whose gaps reach 2.2 eV, it fell short of all 14 measured coefficients, typically by a third."}, "notes": ["BoltzTraP2 interpolated the bands from 477 k-points that symmetry leaves distinct, and misses further points near the edges by about 1 meV.", "Each mass is that of one parabolic band with as many electrons and the same conductivity or Seebeck coefficient.", "The values without an axis are for grains of all orientations side by side.", "While one sign of carrier conducts, the coefficient depends on how the relaxation time changes with energy, and not on its length. The second set of values has scattering in proportion to the density of states, which in doped crystals missed measurements by more, nearly always falling short, and sometimes had the wrong sign.", "Doping only moves the Fermi level in the static crystal's bands, which is crude at 10²¹ per cm³. Phonon drag and polarons are left out, and whether the crystal can be so doped or so heated isn't calculated.", "The remaining notes are on the crystal's structure and ground state.", "The gap in r²SCAN is typically 20 to 30% too narrow, by our tests."], "caution": "Some of these results are doubtful; see the notes after them.", "values": {"net_doping_per_cm3": [1e+18, 1e+19, 1e+20, 1e+21], "seebeck_coefficient_microvolt_per_K": {"300 K": [-372, -185, -74, null], "600 K": [-481, -289, -142, null], "900 K": [-561, -367, -197, null]}, "seebeck_coefficient_with_scattering_by_density_of_states_microvolt_per_K": {"300 K": [-322, -142, -10, null], "600 K": [-408, -215, -57, null], "900 K": [-466, -271, -103, null]}, "seebeck_coefficient_by_axis_microvolt_per_K": {"a": {"300 K": [-372, -184, -70, null], "600 K": [-477, -285, -136, null], "900 K": [-554, -360, -190, null]}, "c": {"300 K": [-374, -187, -85, null], "600 K": [-494, -303, -159, null], "900 K": [-581, -386, -214, null]}}, "conductivity_over_relaxation_time_1e18_per_ohm_m_s": {"300 K": [0.074, 0.74, 7.1, null], "600 K": [0.073, 0.72, 7.0, null], "900 K": [0.071, 0.7, 6.9, null]}, "conductivity_over_relaxation_time_by_axis_1e18_per_ohm_m_s": {"a": {"300 K": [0.085, 0.85, 8.0, null], "600 K": [0.082, 0.82, 7.7, null], "900 K": [0.078, 0.77, 7.4, null]}, "c": {"300 K": [0.052, 0.52, 5.4, null], "600 K": [0.054, 0.54, 5.7, null], "900 K": [0.056, 0.57, 5.9, null]}}, "fermi_level_above_the_conduction_band_bottom_eV": {"300 K": [-0.04, 0.03, 0.19, null], "600 K": [-0.15, -0.02, 0.16, null], "900 K": [-0.28, -0.1, 0.12, null]}, "conductivity_mass_in_electron_masses": {"300 K": [0.38, 0.38, 0.4, null], "600 K": [0.39, 0.39, 0.4, null], "900 K": [0.4, 0.4, 0.41, null]}, "seebeck_mass_in_electron_masses": {"300 K": [0.39, 0.39, 0.55, null], "600 K": [0.46, 0.47, 0.61, null], "900 K": [0.56, 0.58, 0.67, null]}, "highest_power_factor_over_relaxation_time_1e10_W_per_m_K2_s": {"300 K": 5.7, "600 K": 19, "900 K": 38}, "doping_at_that_power_factor_per_cm3": {"300 K": 3e+20, "600 K": 4e+20, "900 K": 5e+20}, "seebeck_coefficient_at_that_power_factor_microvolt_per_K": {"300 K": -54, "600 K": -87, "900 K": -107}, "with_a_coefficient_of_at_least_100_microvolt_per_K": {"highest_power_factor_over_relaxation_time_1e10_W_per_m_K2_s": {"300 K": 2.8, "600 K": 19}, "doping_at_that_power_factor_per_cm3": {"300 K": 4e+19, "600 K": 3e+20}, "seebeck_coefficient_at_that_power_factor_microvolt_per_K": {"300 K": -100, "600 K": -102}}, "gap_of_these_bands_eV": 4.03}, "structure": {"cell": {"a": 4.22, "c": 8.446}, "sites": [["Be", "2a", 0, 0, 0], ["Al", "4d", 0, 0.5, 0.25], ["Si", "2b", 0, 0, 0.5], ["N", "8i", 0.2435, 0.2435, 0.3831]], "relaxed_in": "r²SCAN", "starting_structure": "a calculated one from the Alexandria database"}, "ground_state": {"method": "r²SCAN", "program": "dft", "energy_above_hull_meV_per_atom": 50, "magnetic_order": "none"}, "notes_on_the_results": {"notes": ["The bands have a gap of 4.03 eV, against a gap of 4.04 eV without spin–orbit coupling.", "Within 0.3 eV of their bottom, the conduction bands have minima at Γ (one valley) and at the zone-boundary point k = (0, 0, 1) (one valley, shared by 2 bands, 0.19 eV higher). Here k is in the reciprocal axes of the conventional cell. Valleys with a barrier of under 15 meV between them count as one.", "A null Seebeck coefficient at one doping is where the Fermi level would lie over 0.5 eV beyond the gap, which wasn't calculated.", "The highest power factor is sought among the dopings of 10¹⁷ to 10²¹ per cm³ that give the coefficient the carriers' own sign, and leave the Fermi level within 0.5 eV of the gap. At 300 and 600 K its coefficient is under 100 μV/K in size, so the carriers' own conduction of heat would leave a poor thermoelectric."]}, "run_times": {"this_property": ["r²SCAN+SOC single point with band energies, 3 runs (8 atoms, 128 k-points): from 7 s (bands at 66 k-points) to 12 s (bands at 225 k-points) on 16 vCPUs (AMD EPYC), summing to 30 s.", "BoltzTraP2, band interpolation and Boltzmann transport (8 atoms, 14 bands, 477 irreducible k-points): 13 s on 4 vCPUs (Intel Xeon).", "BoltzTraP2, band interpolation and search for valleys (8 atoms, 14 bands, 477 irreducible k-points): 6 s on 4 vCPUs (Intel Xeon).", "Together these used 9.3 vCPU-minutes."]}}